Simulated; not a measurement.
{"formula": "Ti2CrCo", "space_group": "P4/mmm", "property": "magnetic ground state among collinear orders", "method": {"name": "r²SCAN", "program": "dft", "known_error": "On metals of V to Ni other than oxides and halides in our tests, it told rightly whether a magnet has a net moment or is an antiferromagnet in 82 of 96, made strong magnets' net moments 14% too large on average, and gave moments to 13 of 22 that have no magnetic order. Its competing phases and elements may have used any of our builds. Put on one zero, their energies agreed within 0.13 meV per atom in nine of ten, but about one magnetic run in fifty ended in another state."}, "notes": ["The moments are spins alone, and a site's is that within a sphere whose radius is about 0.4 of its atom's shortest bond.", "Moments that are too large can reverse the polarisation's sign, as they do in iron.", "r²SCAN puts the magnetic metals Cr, Fe and Co too low in energy beside many of their compounds, so one that has been made can seem unstable, most of all where that element is among its competing phases.", "In our tests r²SCAN made most magnetic metals' net moments too large, a few by over half. A weak moment can be several times too large, and even a large one may not be real."], "caution": "Some of these results are doubtful; see the notes after them.", "values": {"magnetic_order": "ferrimagnetic", "kind_of_order_is_decided_in_this_method": true, "net_moment_μB_per_formula_unit": 0.81, "magnetisation_T": 0.17, "site_moments_μB": {"Ti": -0.14, "Cr": 1.93, "Co": -1.12}, "spin_polarisation_at_fermi_level_percent": -69, "list_of_orders": [{"order": "the ground state's order (spins opposed in none of the Cr–Cr pairs at 3.01 Å, none of the Co–Co pairs at 3.01 Å and all of the Co–Cr pairs at 3.04 Å)", "energy_meV_per_magnetic_atom": -31}, {"order": "spins opposed in none of the Cr–Cr pairs at 3.01 Å, none of the Co–Co pairs at 3.01 Å and half of the Co–Cr pairs at 3.04 Å", "energy_meV_per_magnetic_atom": -16.0}, {"order": "parallel spins", "energy_meV_per_magnetic_atom": 0}, {"order": "spins opposed in all of the Cr–Cr pairs at 3.01 Å, none of the Co–Co pairs at 3.01 Å and half of the Co–Cr pairs at 3.04 Å (1.5 μB on Cr)", "energy_meV_per_magnetic_atom": 90}]}, "structure": {"cell": {"a": 2.997, "c": 6.127}, "sites": [["Ti", "2g", 0, 0, 0.2559], ["Cr", "1c", 0.5, 0.5, 0], ["Co", "1d", 0.5, 0.5, 0.5]], "relaxed_in": "r²SCAN", "starting_structure": "a calculated one from the Alexandria database"}, "ground_state": {"method": "r²SCAN", "program": "dft", "energy_above_hull_meV_per_atom": 31}, "notes_on_the_results": {"notes": ["By their coarse meshes of k-points, the list's energies can be several meV off.", "The polarisation is averaged over about 0.1 eV, and is negative since it favours the minority spin.", "Spins are parallel out to 3.00 Å, and opposed in all of the Co–Cr pairs at 3.06 Å and in none of the Co–Co pairs at 4.24 Å.", "This is the lowest state found from 18 collinear starts. The list's distances and energies, per Cr or Co atom, are from rougher runs with fewer k-points, on the structure relaxed from parallel spins. With the two compared states relaxed and with the full k-points, this state lies 32 meV per Cr or Co atom below parallel spins. The list leaves out further states, from +43 up."]}}